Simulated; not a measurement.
{"formula": "BaZrO3", "space_group": "Pm-3m", "property": "the optical frequencies, with the atoms that move in each", "method": {"name": "lattice dynamics at Γ, starting from the crystal as relaxed in SCAN", "program": "VASP 6.6.1", "run_in": "SCAN", "as_run": ["VASP calculated the vibrations at Γ from displacements in SCAN, for the relaxed crystal."], "in_general": "The harmonic frequencies at the zone centre of the primitive cell are calculated in the ground state's own method and magnetic order, for a metal or an insulator. They leave out the longitudinal shift, anharmonicity and the rest of the zone, so they can't show that a crystal is stable. Against 15 or more crystals' measurements, r²SCAN's and HSE06's highest frequency was typically 2 or 3% off, more if soft. Our DFT code gives the force constants, or VASP the forces on displaced atoms, from which our own scripts take them. The scripts impose the crystal's symmetry and the acoustic sum rule, and find the modes."}, "notes": ["VASP calculated the vibrations at Γ from displacements in SCAN, for the relaxed crystal."], "structure": {"cell": {"a": 4.203}, "sites": [["Ba", "1a", 0, 0, 0], ["Zr", "1b", 0.5, 0.5, 0.5], ["O", "3c", 0, 0.5, 0.5]], "relaxed_in": "SCAN", "starting_structure": "a measured one from the Crystallography Open Database"}, "values": {"lowest_optical_vibration_at_Γ_in_cm⁻¹": 105, "highest_vibration_at_Γ_without_the_longitudinal_shift_in_cm⁻¹": 495}, "notes_on_the_results": {"notes": ["Optical vibrations at Γ in cm⁻¹, each with the element that has the largest share of its kinetic energy: 105 (×3, 44% Ba), 197 (×3, 100% O), 199 (×3, 54% Zr), 495 (×3, 99% O). In a polar crystal these are the transverse frequencies.", "Each element's frequency in cm⁻¹, if one of its atoms moved in every primitive cell, all in step, with the other atoms held, as a root mean square over sites and directions: Ba 86, Zr 159 and O 317. The root mean square of all the frequencies at Γ, with the three acoustic ones as zero, is 259 cm⁻¹."]}, "run_times": {"this_calculation": ["VASP, SCAN forces in one displaced cell for Γ phonons, 8 runs (5 atoms, 128 k-points): 29 to 94 s each on 16 vCPUs, summing to 6.4 min."]}}